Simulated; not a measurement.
{"formula": "Cs2RaI4", "space_group": "C2/m", "property": "relaxed structure and formation energy", "method": {"name": "r²SCAN+rVV10", "program": "our DFT code", "known_error": "On compounds with a large volume per atom in our tests, it missed measured formation enthalpies by 0.06 eV per atom and volumes by 1.7% on average."}, "notes": ["The values with spin–orbit coupling rest on a further run, with no atom moved. All the others leave it out. In our tests on six compounds, our DFT code and VASP differed by 0.01 eV per atom on average in the coupling's effect on the formation energy.", "The hull is built from a list of measured and predicted phases of these elements, in the same method. Most of those were relaxed by a learned potential and then loosely by DFT, which in a few left the potential's cell as it was.", "A label such as I1 counts that element's sites, in the structure's order.", "The formation energy is relative to bcc Cs, bcc Ra and solid I₂.", "Our list of phases has no other structure of this formula, so none was compared.", "Nearly all the compounds of Ra from which the hull is built are copies of like elements' compounds, so a missing competing phase is likelier than usual.", "Radium has no stable isotope, so this crystal is radioactive.", "The gap of a halide in r²SCAN+rVV10 is typically 25 to 35% too narrow, by our tests.", "With spin–orbit coupling a gap in r²SCAN+rVV10 is usually too narrow, so it needn't be nearer the real one than the gap without."], "values": {"formation_energy_eV_per_atom": -1.857, "energy_above_hull_meV_per_atom": 57, "cohesive_energy_eV_per_atom": 3.15, "band_gap_eV": 3.79, "gap_is_direct": false, "least_direct_gap_eV": 4.05, "density_g_per_cm3": 4.6, "volume_Å3_per_atom": 51.59, "magnetic_order": "none", "formation_energy_with_spin_orbit_eV_per_atom": -1.843, "band_gap_with_spin_orbit_eV": 3.59, "least_direct_gap_with_spin_orbit_eV": 3.87, "dimensions_of_bonding": 3, "is_polar": false, "nearest_neighbours_Å": {"Ra–I": 3.49, "Cs–I": 3.87}, "neighbours": {"Cs": "8 I at 3.87 to 4.16 Å", "Ra": "6 I (2 at 3.49 and 4 at 3.51 Å) [RaI₆ octahedron, angles 82 to 98°]", "I1": "1 Ra at 3.49 Å and 5 Cs (2 at 3.91, 2 at 4.08 and 1 at 4.09 Å)", "I2": "2 Ra at 3.51 Å (98° apart) and 3 Cs (2 at 3.87 and 1 at 4.16 Å)"}, "lowest_mixture_of_other_formulas": [{"formula": "CsI", "space_group": "Pm-3m", "share_of_atoms": 0.571, "formation_energy_eV_per_atom": -1.802, "structure_is_from": "the Materials Project"}, {"formula": "RaI2", "space_group": "Pnma", "share_of_atoms": 0.429, "formation_energy_eV_per_atom": -2.064, "structure_is_by_analogy": true}], "energy_above_that_mixture_meV_per_atom": 57}, "structure": {"cell": {"a": 14.34, "b": 5.296, "c": 10.46, "beta": 114.59}, "sites": [["Cs", "4i", 0.3502, 0, 0.3349], ["Ra", "2a", 0, 0, 0], ["I", "4i", 0.0742, 0, 0.3631], ["I", "4i", 0.3241, 0, 0.924]], "relaxed_in": "r²SCAN+rVV10", "before_relaxation": {"source": "a guess, made by putting other elements into another crystal's structure, with its cell estimated from like compounds, by learned potentials and a fit to DFT's volumes", "space_group": "C2/m", "cell": {"a": 16.702, "b": 5.056, "c": 10.614, "beta": 119.42}, "sites": [["Cs", "4i", 0.3573, 0, 0.3176], ["Ra", "2a", 0, 0, 0], ["I", "4i", 0.0588, 0, 0.3635], ["I", "4i", 0.3296, 0, 0.9255]]}}, "notes_on_the_results": {"notes": ["DFT reaches this structure both by itself and after a learned potential has taken the relaxation's first steps. No distortion of lower symmetry was looked for, except any that an order of spins or orbitals brings, so the crystal may be unstable against one.", "Through its 6 I, Ra shares edges with 2 Ra. That count leaves out Cs.", "No moments survive from a start with parallel spins.", "The band gap is indirect, from Γ to the zone-boundary point k = (1, 0, 0). The least direct gap lies at a point near k = (0.87, 0, 0.11). Here k is in the reciprocal axes of the conventional cell."]}, "run_times": {"relaxation_and_ground_state": ["The learned potential PET-MAD, first guess at the structure, which DFT may not use (7 atoms): 21 s on 4 vCPUs (AMD EPYC).", "Our DFT code, r²SCAN+rVV10 single point, 3 runs (7 atoms): from 33 s (24 k-points) to 89 s (30 k-points, spin-polarised) on 4 vCPUs (Intel Xeon), summing to 3.5 min.", "Our DFT code, r²SCAN+rVV10 relaxation, 4 runs (7 atoms): from 85 s (24 k-points, 3 steps) to 8.0 min (30 k-points, 12 steps) on 4 vCPUs (Intel Xeon), summing to 18 min.", "Our DFT code, r²SCAN+rVV10 relaxation (7 atoms, 108 k-points, 2 steps): 42 s on 16 vCPUs (Intel Xeon).", "Our DFT code, r²SCAN+rVV10 single point with band energies (7 atoms, 30 k-points, bands at 74 k-points): 25 s on 16 vCPUs (Intel Xeon).", "Our DFT code, r²SCAN+rVV10 single point with band energies, 2 runs (7 atoms, 30 k-points): 37 s (bands at 11 k-points) and 38 s (bands at 10 k-points) on 4 vCPUs (Intel Xeon).", "Our DFT code, r²SCAN+rVV10+SOC single point with band energies, 2 runs (7 atoms, 24 k-points): 61 s (bands at 12 k-points) and 4.8 min (with a search for the band edges over many further k-points) on 16 vCPUs (Intel Xeon).", "Together these used 3.4 vCPU-hours."]}}